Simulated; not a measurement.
{"formula": "NdCuS2", "space_group": "P2_1/c", "property": "point defect", "of": {"defect": "interstitial Nd"}, "method": {"name": "HSE06 supercell at one k-point, with the atoms held where r²SCAN left them after a search in PBEsol, and corrected for its size, with the 4f electrons of Nd held in the core, as many as Nd³⁺ has", "program": "VASP 6.6.1, with our DFT code for the band gap and the permittivities, and pydefect 0.10.1 for the correction", "known_error": "This sort of defect wasn't checked systematically, but donors' levels deeper than 0.1 eV were 0.3 eV from measured ones on average, and anion vacancies' 0.5 eV; any level at which the 4f shell of Nd gains or loses an electron is missing, and so is any charge that needs one."}, "notes": ["Charges from +3 to +1 were calculated, in a supercell of 48 atoms whose images lie 9.7 Å apart. There, at one mean-value k-point, away from Γ, VASP relaxed ten defect structures with PBEsol, and then, with r²SCAN, the best at each charge that the defect held. A relaxation stops, often at its first step in the second functional, once it is predicted to gain under 4 meV more in the first or 8 meV in the second, and that gain is counted. One that runs out of steps may have up to 50 meV left. The size correction (after Kumagai and Oba) uses a static permittivity of 16.0 to 19.3 by axis.", "The remaining notes are on the crystal's structure and ground state.", "Nd is calculated as trivalent, with its 4f electrons held in the core, so their moment and levels are left out. Its PAW file is pslibrary's, regenerated with an added f projector that was set by agreement with VASP.", "r²SCAN puts Cu's and Ag's filled d levels too high, so such a compound's gap is typically 0.6 to 1.1 eV too narrow, and can close."], "caution": "Some of these results are doubtful; see the notes after them.", "values": {"host_band_gap_eV": 2.07, "stable_charges": [3, 2, 1, 0], "further_charges_may_be_stable": true, "transition_levels": [{"charges": "+3/+2", "above_valence_band_eV": 1.43, "below_conduction_band_eV": 0.64}, {"charges": "+2/+1", "above_valence_band_eV": 1.66, "below_conduction_band_eV": 0.41}, {"charges": "+1/0", "above_valence_band_eV": 2.05, "below_conduction_band_eV": 0.02, "kind": "shallow donor"}]}, "structure": {"cell": {"a": 6.522, "b": 7.19, "c": 6.863, "beta": 97.74}, "sites": [["Nd", "4e", 0.191, 0.0514, 0.3013], ["Cu", "4e", 0.4232, 0.6594, 0.4465], ["S", "4e", 0.0861, 0.7256, 0.4983], ["S", "4e", 0.4128, 0.1154, 0.7239]], "relaxed_in": "r²SCAN", "starting_structure": "a measured one from the Crystallography Open Database"}, "ground_state": {"method": "r²SCAN", "program": "our DFT code", "energy_above_hull_meV_per_atom": 0, "magnetic_order_without_4f_moments": "none"}, "notes_on_the_results": {"notes": ["VASP then ran HSE06 on three of the defect's structures and on the perfect cell, with the atoms held. Those are the states that were stable in r²SCAN or might become so, and the hybrid hasn't tested any other charge. The valence-band top is the perfect cell's highest level, moved by r²SCAN's step from its k-point to the true top, and the gap of 2.1 eV is HSE06's by our DFT code. The 4f electrons of Nd are held in the core, so any band edge, level or trapping that they would bring is left out.", "As the Fermi level rises through the gap, the defect's charge goes from +3 to +2, then +1, then 0. (+3/+2) lies 1.43 eV above the valence-band top and 0.64 eV below the conduction-band bottom. (+2/+1) lies 1.66 eV above the valence-band top and 0.41 eV below the conduction-band bottom. (+1/0) is shallow: no supercell had that charge, and a hydrogen-like model with a calculated band mass of 0.45 free-electron masses binds it by roughly 0.019 eV. No negative state was found to be stable in the gap.", "Counting from the valence-band top, the study from r²SCAN's energies, in the same gap, has (+3/+2) at 1.47 eV; (+2/+1) at 1.63 eV; (+1/0) shallow, about 0.019 eV from the conduction-band bottom by a hydrogen-like model.", "At a charge of +3, it has 5 S at 2.58 to 2.97 Å and 1 Cu at 3.15 Å, and one Cu atom has moved 2.7 Å away from it. At a charge of +2, with one unpaired electron and 71% of the atoms' spin on three Nd, it has 5 S at 2.59 to 2.99 Å, and one Cu atom has moved 2.7 Å away from it. At a charge of +1, it has 5 S at 2.57 to 2.98 Å and 1 Cu at 2.90 Å, and one Cu atom has moved 2.6 Å away from it.", "At a charge of +3 at least one starting structure didn't settle, or rearranged the whole cell, and is left out. No run was made at a charge of 0, so a deeper state there isn't ruled out. No run was made at a negative charge, since the search stops where PBEsol shows no level of the defect's own for more electrons, so such a state isn't ruled out.", "Each charge's spin was chosen at a k-point that splits degenerate levels, and in PBEsol unless another came close there, so a higher one may be the true one. Only its likeliest places were calculated, so a lower one may have been missed. At a charge of +3, +2 and +1 it has pushed one Cu so far that it may have taken that atom's site, and left that atom as the interstitial. The two may then cost less apart. Only the nearest neighbours are listed, so longer bonds may be left out.", "A shallow level's depth isn't the hybrid's own, since the model takes its mass and permittivity from the study in r²SCAN. The charge +2 is stable by only 0.11 eV, which is within this method's error, so it may not be stable at all.", "The remaining notes are on the crystal's structure and ground state.", "Learned potentials relaxed some other structures of this formula and put them higher, and DFT didn't calculate them, so one may still be lower."]}, "run_times": {"this_property": ["Our DFT code, r²SCAN single point (16 atoms, 36 k-points): 8 s on 4 vCPUs (AMD EPYC 9R45).", "Our DFT code, HSE06 single point with band energies (16 atoms, 54 k-points, bands at 1 k-point): 3.1 min on 16 vCPUs (AMD EPYC).", "Our DFT code, r²SCAN single point with band energies (16 atoms, 60 k-points, bands at 4 k-points): 22 s on 4 vCPUs (AMD EPYC).", "Our DFT code, r²SCAN DFPT Γ-point phonons, permittivity and Born charges with their ground state (16 atoms, 90 k-points, 384-point k-mesh for the field's response in a reduced basis): 13 min on 16 vCPUs (AMD EPYC).", "pydefect, finite-size charge corrections, 17 runs: 2 to 4 s each on 4 vCPUs (AMD EPYC), summing to 53 s.", "Its runs, timed or not, include those on the perfect crystal, and the semilocal search for the defect's structures."]}}